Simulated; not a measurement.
{"series": "Interstitial O at the dislocations of GaSb", "what_changes": "the dislocation", "about": "These values are gathered from the members' own records, and the series may have further members that aren't given here. A pair of members is compared in the methods that have both. The methods disagree on it if two put it in opposite orders, each by more than any stated margin, and it's otherwise too close to tell if one is within that margin. Signs are counted likewise. A percentage is null where the mean size is within the margin. Agreement between methods doesn't show that they're right.", "quantities": [{"quantity": "the binding energy at the best place found, with the Fermi level at mid-gap unless a note says otherwise, in eV (positive for attraction)", "methods_and_checks": ["Plane-wave PAW DFT, on periodic arrays of dislocations 1 to 4 nm apart. r²SCAN relaxed the structures, and the other methods are single points. This kind of calculation missed its small check against measurements. In Si, r²SCAN binds neutral O 44% and neutral B 90% more strongly than measured, and neutral Au 53% more weakly, though measurements average over sites. A weaker check of sites, mostly against images of nitride alloys, passed with 9 of 10: in eight cases in GaN, AlN and diamond (four from one experiment) r²SCAN puts the solute on the observed side of the core, as its size alone would, and in GaN it picks the dislocation that gathers more Al, but not the one that gathers more Mg. Binding energies in other hosts, and the charge levels, are unchecked."], "members": [{"member": "90° Shockley partial (Ga core; double period)", "note": "Its record lists doubts.", "r²SCAN": 1.06, "HSE06": 1.08, "dielectric-dependent r²SCAN hybrid": 1.09}, {"member": "90° Shockley partial (Sb core; double period)", "note": "In r²SCAN the clean cell would itself take up charge at that Fermi level, so the neutral line isn't the true reference there. Its record lists other doubts.", "r²SCAN": 0.7, "HSE06": 0.72, "dielectric-dependent r²SCAN hybrid": 0.72}, {"member": "30° Shockley partial (Ga core)", "note": "Its record lists doubts.", "r²SCAN": 1.06, "HSE06": 1.06, "dielectric-dependent r²SCAN hybrid": 1.09}, {"member": "30° Shockley partial (Sb core)", "note": "Its record lists doubts.", "r²SCAN": 0.61, "HSE06": 0.61, "dielectric-dependent r²SCAN hybrid": 0.62}], "agreement": {"margin": 0.03, "all methods": {"on_each_member's_sign": {"agree": 4, "disagree": 0}, "on_each_pair's_order": {"agree": 5, "disagree": 0, "too_close_to_tell": 1}}, "HSE06 against r²SCAN": {"on_each_member's_sign": {"agree": 4, "disagree": 0}, "on_each_pair's_order": {"agree": 5, "disagree": 0, "too_close_to_tell": 1}, "mean_difference": 0.01, "mean_absolute_difference_as_percent_of_the_mean_size": 1.2, "mean_absolute_difference_in_changes_between_members_as_percent_of_their_mean_size": 4.7}, "dielectric-dependent r²SCAN hybrid against r²SCAN": {"on_each_member's_sign": {"agree": 4, "disagree": 0}, "on_each_pair's_order": {"agree": 5, "disagree": 0, "too_close_to_tell": 1}, "mean_difference": 0.0225, "mean_absolute_difference_as_percent_of_the_mean_size": 2.6, "mean_absolute_difference_in_changes_between_members_as_percent_of_their_mean_size": 4.1}}}]}